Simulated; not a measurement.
{"formula": "CaF2", "space_group": "Fm-3m", "property": "the elastic constants, and the bulk, shear and Young's moduli", "method": {"name": "small strains, starting from the crystal as relaxed in optB88-vdW", "program": "VASP 6.6.1", "run_in": "optB88-vdW", "as_run": ["VASP strained the relaxed crystal, in optB88-vdW."], "in_general": "The cell is strained slightly along each independent direction, its atoms are relaxed, and the elastic constants are read from the stresses, in the ground state's own method and magnetic order. The moduli are Hill's means for a dense polycrystal at 0 K. They say how a perfect crystal gives at first, and nothing of when it yields or breaks. Our DFT code, VASP or ABINIT gives the forces and stresses, and our own scripts fit the constants to them. Outside our DFT code they also relax the atoms, and they correct VASP's stress for its cutoff."}, "notes": ["VASP strained the relaxed crystal, in optB88-vdW."], "structure": {"cell": {"a": 5.456}, "sites": [["Ca", "4a", 0, 0, 0], ["F", "8c", 0.25, 0.25, 0.25]], "relaxed_in": "optB88-vdW", "starting_structure": "a measured one from the Crystallography Open Database"}, "values": {"bulk_modulus_in_GPa": 86, "shear_modulus_in_GPa": 41, "Young's_modulus_in_GPa": 107}, "notes_on_the_results": {"notes": ["Elastic constants in GPa (atoms relaxed under strains of about 1%): C₁₁ = 165, C₁₂ = 46.1, C₄₄ = 32.3.", "A polycrystal, by Hill's mean: bulk modulus 85.9 GPa, shear modulus 41.4 GPa, Young's modulus 107 GPa, Poisson's ratio 0.29."]}, "run_times": {"this_calculation": ["The learned potential PET-OMat, finite-difference Hessian to precondition DFT's relaxation, 2 runs (3 atoms): 8 to 9 s each on 4 vCPUs (AMD EPYC).", "VASP, optB88-vdW relaxation in a fixed cell for the elastic constants, 2 runs (3 atoms, 432 k-points, 2 steps): 34 to 44 s each on 16 vCPUs (AMD EPYC).", "Together these used 22 vCPU-minutes."]}}